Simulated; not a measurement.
{"formula": "Ag2MnO2(PO4)", "space_group": "C2/m", "property": "effective masses", "method": {"name": "HSE06 without spin–orbit coupling or phonons, as the bare bands' conductivity masses, averaged over each edge's carriers at 300 K", "program": "dft"}, "notes": ["HSE06 can hold up moments and open a false gap in a compound that is really a metal, as many with one d electron or a mixed valence are.", "Coordinates of k are in the reciprocal axes of the conventional cell.", "The remaining notes are on the crystal's structure and ground state.", "r²SCAN+U can choose the wrong magnetic order, or give one to a crystal that really has none."], "caution": "Some of these results are doubtful; see the notes after them.", "values": {"electron_mass_mₑ": 1.7, "electron_mass_in_the_lightest_direction_mₑ": 0.94, "electron_mass_in_the_heaviest_direction_mₑ": "over 50", "electron_density_of_states_mass_mₑ": 3.3, "effective_density_of_conduction_states_at_300_K_per_cm3": 1.5e+20, "hole_mass_mₑ": 3.3, "hole_mass_in_the_lightest_direction_mₑ": 1.8, "hole_mass_in_the_heaviest_direction_mₑ": 12, "hole_density_of_states_mass_mₑ": 4.7, "effective_density_of_valence_states_at_300_K_per_cm3": 2.5e+20}, "structure": {"cell": {"a": 12.726, "b": 6.347, "c": 5.935, "beta": 88.51}, "sites": [["Ag", "8j", 0.1364, 0.237, 0.0927], ["Mn", "4i", 0.106, 0, 0.5624], ["P", "4i", 0.3517, 0, 0.3625], ["O", "4i", 0.0219, 0, 0.2969], ["O", "4i", 0.1785, 0, 0.8214], ["O", "4i", 0.2308, 0, 0.3379], ["O", "4i", 0.404, 0, 0.126], ["O", "8j", 0.1137, 0.3041, 0.507]], "relaxed_in": "r²SCAN+U (U = 1.7 eV on Mn)", "starting_structure": "a calculated one from the Open Quantum Materials Database"}, "ground_state": {"method": "r²SCAN+U", "program": "dft", "energy_above_hull_meV_per_atom": 90, "magnetic_order": "ferromagnetic"}, "notes_on_the_results": {"notes": ["Electrons at 300 K, from the DFT code's levels in HSE06, without spin–orbit coupling, which isn't set up here for magnets. The sums are on a k-mesh of 1,728 points, which is filled where there are carriers. HSE06's levels were found at 364 distinct points, and give a gap of 0.85 eV. The electrons lie in valleys near k = (0.04, 0.53, 0.49).", "Over all their valleys, the conductivity mass is 0.94 mₑ along b, 1.45 along c and 85 normal to the bc plane, with a harmonic mean of 1.70. The density-of-states mass is 3.31 mₑ, and so the complexity factor is 2.7, which is that mass over the conductivity mass's harmonic mean in all three directions, both unrounded, to the power 3/2. Somewhere among the calculated states within 0.1 eV of the edge, the band meets the next of its spin.", "A mass over 50 mₑ is only rough.", "The electrons' edge is of the majority spin. The density-of-states mass is that of one band with both spins which would hold as many carriers. The masses are averaged over any magnetic domains, with the moments held in their order, which a real crystal may have lost at 300 K.", "Holes at 300 K, from the DFT code's levels in HSE06, without spin–orbit coupling, which isn't set up here for magnets. The sums are on a k-mesh of 2,560 points, which is filled where there are carriers. HSE06's levels were found at 926 distinct points, and give a gap of 0.85 eV. Of the holes, 52% lie in four valleys near k = (0, 0.53, 0.5) and 48% in two valleys near k = (0, 0.29, 0), 0.01 eV further from the gap.", "Over all their valleys, the conductivity mass is 1.82 mₑ along b, 3.71 at 24° from the normal to the ab plane and 11.9 at 24° from a, with a harmonic mean of 3.32. The density-of-states mass is 4.69 mₑ, and so the complexity factor is 1.7, which is that mass over the conductivity mass's harmonic mean in all three directions, both unrounded, to the power 3/2. Somewhere among the calculated states within 0.1 eV of the edge and the valleys within 0.2 eV, the band meets the next of its spin.", "HSE06 can misplace one valley against another by 0.1 eV. The assured values, the least that are left with any one moved that far, though none beyond 0.2 eV is moved towards the edge, are 3.08 mₑ for the density-of-states mass and 0.8 for the complexity factor. With such a move either way, of the farther valleys too, or with none, the conductivity mass is estimated at 1.16 to 2.80 mₑ in whichever direction is then lightest, and 8.15 to 23.7 in the heaviest.", "The holes' edge is of the majority spin. The density-of-states mass is that of one band with both spins which would hold as many carriers. The masses are averaged over any magnetic domains, with the moments held in their order, which a real crystal may have lost at 300 K.", "Real carriers in bands so narrow often hop as small polarons, which are left out.", "The remaining notes are on the crystal's structure and ground state.", "Started from a learned potential's guess instead, DFT relaxes the crystal into another form, with space group C2/m and 12.12 Å³ per atom, which is 5 meV per atom lower.", "The crystal comes out as a metal with its U, which suits insulators: a U favours moments, and an order of charges or orbitals that would open a gap can be missed."], "on_the_method": {"known_error": "We have no test on magnets or on bands so narrow or on so narrow a gap, and in our tests on 15 crystals without moments and with gaps over 1 eV, HSE06's electron masses were typically 10% from the measured ones, while holes' are less sure."}}, "run_times": {"this_property": ["HSE06 single point with band energies, 174 runs (20 atoms, 70 k-points, spin-polarised): from 6.0 min (bands at 6 k-points) to 30 min (bands at 8 k-points) on 16 vCPUs, summing to 33 h.", "PBEsol+U single point, 6 runs (20 atoms, 15 k-points, spin-polarised): 15 to 35 s each on 4 vCPUs, summing to 2.6 min.", "PBEsol+U search for the lowest filling of the orbitals (20 atoms, 15 k-points, spin-polarised, light settings): 15 s on 4 vCPUs (Intel Xeon).", "Together these used 522 vCPU-hours."]}}